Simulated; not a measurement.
{"formula": "Ca2As", "space_group": "I4/mmm", "property": "surface energy and work function", "of": {"face": "(1 1 0)", "termination": "half a plane of Ca, with CaAs at 1.60 Å beneath it as cut"}, "method": {"name": "r²SCAN+rVV10 on a slab", "program": "dft", "known_error": "In our r²SCAN tests, work functions were 0.2 eV too low on average and up to 0.7 (37 faces of 16 crystals), and five elements' mean surface energies within 21% of measurement; compounds' are untested."}, "notes": ["The surface stress is rough: in our test on one face of a metal, it went from 0.8 to 1.9 N/m with the mesh and the thickness.", "The cut leaves half of one plane on each side, and a face that ends in a whole plane can have very different values.", "The cut breaks 15.9 Ca–As (3.10 to 3.28 Å) bonds per nm², for the two new faces together.", "The slab is bare and stoichiometric. A learned potential (PET-OMat) chose its cut and starting positions, from which r²SCAN+rVV10 relaxed it. A reconstruction may have been missed, and no other thickness was tried."], "caution": "Some of these results are doubtful; see the notes after them.", "structure": {"cell": {"a": 4.529, "c": 15.754}, "sites": [["Ca", "4c", 0, 0.5, 0], ["Ca", "4e", 0, 0, 0.179], ["As", "4e", 0, 0, 0.3656]], "relaxed_in": "r²SCAN+rVV10", "starting_structure": "a calculated one from the Materials Project", "slab": {"atoms": 30, "thickness_A": 16.0, "surface_cell": {"a": 6.4, "b": 8.5, "gamma": 112.1}}}, "values": {"surface_energy_J_per_m2": 0.63, "work_function_eV": null, "tensile_surface_stress_averaged_over_directions_N_per_m": 0.5, "outer_atoms_move_out_from_slab_middle_A": {"Ca": -0.05}}, "ground_state": {"method": "r²SCAN+rVV10", "program": "dft", "energy_above_hull_meV_per_atom": 47, "magnetic_order": "none"}, "notes_on_the_results": {"notes": ["The crystal has next to no gap, but the slab has one of 0.21 eV, and its Fermi level is taken at the middle of that. So its levels are unreliable, and aren't given as values.", "Relaxing moves Ca atoms by up to 1.0 Å, so the values are of a face that has rearranged, and may no longer end as it was cut."]}, "run_times": {"this_property": ["The learned potential PET-OMat, first guess at the structure, which DFT may not use (6 atoms): 8 s on 4 vCPUs (Intel Xeon).", "The learned potential PET-OMat, screening and relaxations of candidate slabs, 3 runs (at most 112 atoms): from 20 s (1 face) to 3.2 min (12 faces) on 16 vCPUs, summing to 4.2 min.", "r²SCAN+rVV10 relaxation in a fixed cell, 4 runs (cell with vacuum): from 13 s (12 atoms, 64 k-points, 4 steps) to 1.8 min (24 atoms, 64 k-points, 7 steps) on 16 vCPUs (AMD EPYC), summing to 4.4 min.", "r²SCAN+rVV10 single point, 6 runs: from 8 s (12 atoms, 144 k-points, cell with vacuum) to 87 s (48 atoms, 48 k-points, cell with vacuum) on 16 vCPUs (AMD EPYC), summing to 4.4 min.", "r²SCAN+rVV10 single point, 2 runs (6 atoms): 39 s (1,296 k-points) and 69 s (1,260 k-points) on 4 vCPUs (AMD EPYC).", "r²SCAN+rVV10 single point with band energies (30 atoms, 81 k-points, bands at 13 k-points, cell with vacuum): 1.8 min on 16 vCPUs (AMD EPYC).", "Together these used 4.1 vCPU-hours.", "These runs were for 4 cuts of its faces together."]}}